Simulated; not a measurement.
{"formula": "Sc5Mg4Au", "space_group": "P4/mmm", "property": "Mössbauer parameters", "of": {"nucleus": "197Au"}, "method": {"name": "r²SCAN", "program": "dft", "known_error": "Those of linear gold(I) were 11 to 38% too small, and those of square-planar gold(III) up to 1.9 mm/s off, most of all where the measured one is near zero. These runs use the DFT code's usual PAW data, as the ground state did."}, "notes": ["The hyperfine field rests on the calculated magnetic order, leaves out its orbital and dipolar parts, which can be as large, and isn't given as a value. It has hardly been tested at this nucleus, and may be several times off.", "Spin–orbit coupling is left out, which can move the gradients at and beside Au. In our tests it moved some heavy elements' by next to nothing, and Bi's in Bi₂Se₃ by over half.", "The gradients are those of the magnetic state, whose order, uneven filling of the orbitals or slight distortion can give a site a gradient or an asymmetry that the structure's symmetry forbids.", "The line was fitted to shifts from −1.47 to +2.45 mm/s, so one outside that range may be further off."], "caution": "The crystal's structure or ground state is in some doubt; see the notes after the results.", "structure": {"cell": {"a": 3.53, "c": 17.897}, "sites": [["Sc", "1a", 0, 0, 0], ["Sc", "2g", 0, 0, 0.2075], ["Sc", "2g", 0, 0, 0.4123], ["Mg", "2h", 0.5, 0.5, 0.1036], ["Mg", "2h", 0.5, 0.5, 0.3082], ["Au", "1d", 0.5, 0.5, 0.5]], "relaxed_in": "r²SCAN", "starting_structure": "a calculated one from the Alexandria database"}, "values": {"sites": {"Au": {"isomer_shift_mm_per_s": null, "quadrupole_splitting_mm_per_s": -1.5, "Vzz_1e21_V_per_m2": -14.1, "asymmetry": 0, "Vzz_axis": "along c", "contact_hyperfine_field_T": null}}}, "ground_state": {"method": "r²SCAN", "program": "dft", "energy_above_hull_meV_per_atom": 32, "magnetic_order": "ferrimagnetic", "kind_of_order_is_decided_in_this_method": false}, "notes_on_the_results": {"notes": ["The parameters are for atoms at rest. Velocities are for the γ ray of 77.3 keV. The splitting has the sign of eQVzz, for the ground level's tabulated quadrupole moment Q of +547 mb (Stone, IAEA, INDC(NDS)-0833, 2021).", "At Au the isomer shift comes out as +5.80 mm/s.", "At Au the calculation gives a contact hyperfine field of size 0.7 T.", "By Löwdin's projections in the DFT code, Au's d orbitals hold 9.60 electrons, and dxy + dx²−y² − (dxz + dyz)/2 − dz² is 0.00, with z along the axis of Vzz. These counts move charge from anions to cations, so they compare only between sites with like neighbours, and to about 0.03 electron. A positive imbalance makes Vzz more positive, but uneven p orbitals, which aren't counted, often outweigh it.", "The isomer shift is against a source in Pt, from the density at the nucleus by a straight line that is fitted to the measured shifts of 12 sites. It misses those by nearly a fifth of their range, so the shift isn't given as a value.", "The remaining notes are on the crystal's structure and ground state.", "The magnetic order is undecided, since the lowest states are too close to rank with confidence. DFT often gives a metal weak moments that the real one lacks, so this one's may not be real."]}, "run_times": {"this_property": ["r²SCAN single point with electric field gradients (10 atoms, 1,734 k-points, spin-polarised): 67 s on 16 vCPUs (Intel Xeon).", "r²SCAN single point with electric field gradients on a coarser k-mesh as a check (10 atoms, 900 k-points, spin-polarised): 1.7 min on 4 vCPUs (Intel Xeon).", "r²SCAN single point (10 atoms, 392 k-points, spin-polarised): 33 s on 16 vCPUs (AMD EPYC).", "Together these used 33 vCPU-minutes."]}}